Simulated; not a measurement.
{"material": "amorphous SiO₂/largely crystalline HfO₂ with an oxide layer of 50% Mg and 50% Sr", "family": "dipole layers between amorphous silica and largely crystalline hafnia", "design": {"dopant": "Mg", "codopant": "Sr", "share": 50}, "added_cations_1e14_per_cm2": {"Mg": 3.63, "Sr": 3.63}, "method": "Learned potentials made this structure. NEP89 quenched the two films, and PET-MAD relaxed them, and then, with every mass set to 25 u, melted the middle of the stack at 5000 K, held it at 3200 K for 4.5 ps, cooled it to 1400 K in 9 ps and then to 100 K, and relaxed it. r²SCAN at 500 eV (PAW, Γ point, dipole correction) then relaxed it for up to 12 steps, towards 0.12 eV/Å. Atoms tagged 0 stayed where the potentials put them, and those tagged 2 moved as one body. The undoped stacks' and crystalline oxides' values were calculated beforehand in the DFT code, with the same PAW files. A threshold shift is the vacuum step of a blank, which is the same stack with a layer of HfO₂, less this stack's.", "check_against_measurements": "This method missed its check: for six elements, differences between mean shifts were 0.32 V off, where 0.25 was allowed and predicting no change gives 0.44. That supports a large change's direction, and not its size. The other quantities are unchecked. Measured with Sr alone, in other stacks: the most negative of five caps of unknown dose (Kirsch et al., Applied Physics Letters, 2008), whose shifts were 0.25 to 0.6 V in size (Sivasubramani et al., VLSI Symposium 2007).", "limits": "There is no silicon channel, gate metal or fixed charge, and the layer was put at the interface by hand. The potentials have no explicit long-range electrostatics. PET-MAD's energies favour large dipoles more than r²SCAN's do, so it probably exaggerates differences between layers. The slab's free faces can set its gap. The melt's height is fixed by an assumed volume for each oxide, which the added thickness mostly repeats.", "note": "This is one small glass. Its step scatters from glass to glass by 0.6 to 1.2 V, depending on the layer, so only the mean of many is a prediction. A state's shares are as the DFT code divides it among the atoms, and another division would give other shares.", "zero_of_the_shifts": "The blank only adds HfO₂ to HfO₂, which should shift nothing, yet its vacuum step lies 0.26 ± 0.05 V from that of the stack with no layer, for an unknown cause. So the zero of these shifts is unsure by about that much, and those from the blank were mostly more negative than the measured ones.", "threshold_shift_of_all_cells_V": {"mean": -0.717, "standard_error": 0.08, "cells": 128, "mean_from_the_stack_with_no_layer": -0.452}, "r2SCAN": {"vacuum_step_hafnia_less_silica_eV": 0.104, "slab_gap_eV": 3.76, "highest_filled_state_shares": {"O": 0.96, "Si": 0.0, "Hf": 0.04, "Sr": 0.0, "Mg": 0.0}, "lowest_empty_state_shares": {"O": 0.63, "Si": 0.07, "Hf": 0.14, "Sr": 0.12, "Mg": 0.03}, "threshold_shift_V": -0.871, "largest_force_left_eV_per_angstrom": 0.076, "dopants": {"Mg": {"effective_coordination_number": 4.14, "oxygen_bond_angstrom": 2.018, "share_of_its_oxygens_on_Si": 0.62, "share_of_its_oxygens_on_Hf": 0.38}, "Sr": {"effective_coordination_number": 5.38, "oxygen_bond_angstrom": 2.601, "share_of_its_oxygens_on_Si": 0.4, "share_of_its_oxygens_on_Hf": 0.7}}, "Si_O_Si_bridges": 42, "oxygens_on_one_Si": 12, "O_O_bonds": 0}, "structure_from_the_learned_potentials": {"cell_angstrom": [10.5, 10.5, 29.0], "elements": "O Si Si O O Si Si O O Si O O O O O O Si Si O O O O O Si O O O O O Si O O Si Si Si O O O O O Si O Si O O Si O Si O O O O O O Si Si Si O Si O Si O O O O O Si Si Si O O O O O Hf O O O O O Hf O Hf O Hf O O O O Hf O O O O O Hf O Hf Hf O Hf O O Hf Hf O O O O Hf O O Hf O O Hf Hf O Hf Hf O Hf Hf O O O Hf O O O O Hf O Hf O O Hf Hf O O O O O O O Sr O Mg O O O Mg O Sr O Sr O Mg Sr Mg", "tags": "1000100101101101111100110000111110100111001011001001100111001011001001112222122121212212112222211222212112121122122112121111112121122112221111111111111111111111", "positions_angstrom": [[10.157, 5.544, 11.563], [0.858, 0.258, 6.778], [0.683, 7.931, 6.43], [0.767, 7.976, 8.06], [5.632, 2.838, 12.023], [5.648, 7.048, 6.684], [1.409, 3.101, 6.843], [1.74, 5.594, 13.373], [6.904, 7.275, 5.632], [0.6, 0.457, 12.837], [9.184, 3.366, 10.646], [8.52, 2.298, 8.305], [0.037, 1.442, 11.713], [5.61, 0.252, 11.956], [2.857, 6.079, 8.149], [1.988, 10.253, 12.315], [1.111, 6.125, 12.015], [6.678, 1.611, 12.087], [8.779, 7.573, 11.524], [2.166, 8.826, 10.11], [10.346, 3.455, 6.584], [1.143, 9.414, 5.896], [9.341, 8.295, 15.542], [9.297, 9.077, 11.53], [4.306, 6.373, 6.028], [8.108, 4.556, 7.084], [7.948, 8.412, 7.717], [8.141, 2.042, 5.832], [6.893, 6.295, 15.618], [7.994, 2.771, 9.742], [7.461, 5.258, 11.811], [2.025, 6.123, 10.667], [4.702, 7.036, 11.867], [8.178, 8.204, 6.096], [6.384, 9.452, 11.279], [1.36, 10.481, 8.3], [1.685, 6.778, 5.902], [3.087, 1.633, 10.297], [6.228, 9.408, 9.683], [3.532, 8.087, 12.264], [8.206, 0.493, 6.386], [6.148, 6.028, 7.832], [5.341, 6.509, 16.069], [6.993, 0.261, 7.48], [1.307, 3.519, 11.018], [2.184, 8.751, 11.713], [1.627, 2.932, 8.43], [8.802, 3.104, 6.909], [10.132, 9.386, 10.163], [5.395, 8.51, 7.414], [6.852, 3.969, 9.335], [10.113, 3.462, 13.272], [4.577, 6.493, 10.278], [9.749, 0.4, 6.9], [2.838, 5.842, 6.555], [2.374, 2.958, 9.884], [8.654, 6.02, 11.065], [4.736, 5.646, 12.662], [6.639, 9.308, 8.149], [1.596, 1.596, 6.21], [10.398, 3.077, 11.72], [2.412, 4.269, 6.27], [5.994, 8.025, 11.912], [7.306, 1.601, 10.561], [9.667, 7.594, 5.906], [8.064, 9.692, 5.391], [3.226, 5.755, 9.679], [0.899, 9.18, 9.151], [7.376, 5.182, 8.401], [8.388, 5.976, 9.423], [2.957, 10.115, 14.747], [3.562, 4.168, 9.852], [4.553, 6.535, 21.798], [4.223, 8.284, 23.609], [3.074, 10.035, 23.183], [7.031, 4.785, 23.562], [5.546, 5.037, 19.986], [9.476, 8.288, 23.606], [7.074, 10.038, 21.603], [7.956, 6.671, 18.252], [0.41, 1.285, 22.076], [5.854, 3.661, 17.481], [5.667, 4.784, 22.084], [5.226, 1.118, 19.984], [3.077, 3.034, 23.18], [1.779, 4.79, 23.559], [9.659, 10.445, 17.836], [7.08, 6.529, 21.601], [9.067, 2.31, 16.01], [2.749, 1.629, 14.974], [4.55, 3.035, 21.79], [4.549, 10.038, 21.798], [9.801, 6.538, 21.793], [1.778, 1.285, 23.549], [9.475, 4.79, 23.609], [3.948, 9.947, 19.787], [5.34, 6.348, 17.734], [8.33, 6.535, 23.186], [5.665, 1.287, 22.088], [9.473, 1.281, 23.604], [8.328, 3.036, 23.191], [8.443, 3.704, 18.788], [1.825, 3.039, 21.596], [1.642, 2.87, 19.279], [0.053, 3.449, 15.306], [7.08, 3.036, 21.605], [0.552, 2.876, 17.574], [9.801, 3.039, 21.801], [3.456, 2.981, 18.498], [9.165, 2.021, 18.043], [9.794, 10.035, 21.788], [7.034, 8.285, 23.555], [8.899, 6.688, 16.503], [1.825, 10.032, 21.596], [1.829, 6.534, 21.596], [4.385, 6.684, 19.515], [6.962, 4.93, 18.6], [4.219, 1.29, 23.608], [3.747, 9.605, 16.461], [3.077, 6.534, 23.184], [2.894, 5.739, 18.514], [0.822, 9.988, 18.793], [1.171, 6.547, 19.148], [7.558, 1.652, 13.396], [0.745, 4.714, 19.874], [10.001, 9.73, 12.894], [0.416, 4.789, 22.082], [2.504, 0.632, 19.103], [1.782, 8.287, 23.553], [2.067, 3.511, 15.461], [0.281, 8.343, 19.837], [8.328, 10.034, 23.185], [7.031, 1.289, 23.564], [5.29, 1.781, 18.074], [5.481, 8.345, 20.004], [4.221, 4.781, 23.603], [0.414, 8.289, 22.078], [5.663, 8.286, 22.084], [0.294, 6.654, 17.387], [4.174, 1.254, 16.366], [2.921, 8.152, 19.503], [9.498, 5.099, 15.42], [3.469, 2.524, 13.463], [4.626, 7.946, 15.794], [7.893, 9.862, 11.641], [7.532, 9.455, 19.162], [4.345, 5.316, 15.545], [3.34, 4.588, 13.946], [7.243, 1.196, 17.965], [1.911, 9.271, 17.164], [0.188, 1.388, 19.781], [3.876, 4.45, 17.29], [0.734, 1.132, 14.314], [1.2, 7.778, 15.186], [4.966, 10.009, 18.035], [8.7, 0.103, 15.087], [0.982, 7.78, 12.274], [5.664, 4.543, 11.13], [7.433, 4.22, 14.072], [4.001, 1.53, 11.911]]}, "structure_after_r2SCAN": {"cell_angstrom": [10.5, 10.5, 29.0], "elements": "O Si Si O O Si Si O O Si O O O O O O Si Si O O O O O Si O O O O O Si O O Si Si Si O O O O O Si O Si O O Si O Si O O O O O O Si Si Si O Si O Si O O O O O Si Si Si O O O O O Hf O O O O O Hf O Hf O Hf O O O O Hf O O O O O Hf O Hf Hf O Hf O O Hf Hf O O O O Hf O O Hf O O Hf Hf O Hf Hf O Hf Hf O O O Hf O O O O Hf O Hf O O Hf Hf O O O O O O O Sr O Mg O O O Mg O Sr O Sr O Mg Sr Mg", "tags": "1000100101101101111100110000111110100111001011001001100111001011001001112222122121212212112222211222212112121122122112121111112121122112221111111111111111111111", "positions_angstrom": [[10.126, 5.517, 11.514], [0.858, 0.258, 6.778], [0.683, 7.931, 6.43], [0.767, 7.976, 8.06], [5.644, 2.764, 11.982], [5.648, 7.048, 6.684], [1.409, 3.101, 6.843], [1.675, 5.575, 13.321], [6.904, 7.275, 5.632], [0.516, 0.421, 12.78], [9.17, 3.362, 10.614], [8.52, 2.298, 8.305], [-0.069, 1.373, 11.638], [5.577, 0.184, 11.891], [2.857, 6.079, 8.149], [1.886, 10.259, 12.173], [1.064, 6.104, 11.958], [6.666, 1.515, 12.02], [8.736, 7.529, 11.531], [2.175, 8.787, 10.074], [10.346, 3.455, 6.584], [1.143, 9.414, 5.896], [9.133, 7.981, 15.3], [9.277, 9.021, 11.516], [4.306, 6.373, 6.028], [8.108, 4.556, 7.084], [7.948, 8.412, 7.717], [8.141, 2.042, 5.832], [6.814, 5.918, 15.464], [7.978, 2.762, 9.732], [7.431, 5.202, 11.801], [1.978, 6.086, 10.622], [4.644, 7.014, 11.829], [8.178, 8.204, 6.096], [6.362, 9.376, 11.259], [1.36, 10.481, 8.3], [1.685, 6.778, 5.902], [3.124, 1.602, 10.178], [6.198, 9.363, 9.67], [3.494, 8.081, 12.239], [8.206, 0.493, 6.386], [6.148, 6.028, 7.832], [5.258, 6.246, 15.832], [6.993, 0.261, 7.48], [1.303, 3.437, 11.009], [2.148, 8.738, 11.678], [1.627, 2.932, 8.43], [8.802, 3.104, 6.909], [10.119, 9.344, 10.154], [5.395, 8.51, 7.414], [6.852, 3.969, 9.335], [10.076, 3.392, 13.209], [4.53, 6.55, 10.222], [9.749, 0.4, 6.9], [2.838, 5.842, 6.555], [2.384, 2.937, 9.867], [8.614, 5.98, 11.068], [4.635, 5.59, 12.548], [6.639, 9.308, 8.149], [1.596, 1.596, 6.21], [10.37, 3.009, 11.679], [2.412, 4.269, 6.27], [5.962, 7.967, 11.91], [7.306, 1.553, 10.504], [9.667, 7.594, 5.906], [8.064, 9.692, 5.391], [3.211, 5.748, 9.672], [0.899, 9.18, 9.151], [7.376, 5.182, 8.401], [8.373, 5.977, 9.42], [2.79, 9.976, 14.496], [3.557, 4.163, 9.861], [4.264, 6.164, 21.474], [3.934, 7.913, 23.284], [2.785, 9.664, 22.858], [6.743, 4.414, 23.238], [5.313, 4.665, 19.651], [9.187, 7.916, 23.282], [6.786, 9.667, 21.279], [7.825, 6.398, 18.064], [0.122, 0.914, 21.752], [5.688, 3.368, 17.172], [5.378, 4.413, 21.76], [4.992, 0.779, 19.684], [2.788, 2.663, 22.856], [1.491, 4.419, 23.234], [9.552, 10.086, 17.479], [6.791, 6.158, 21.277], [8.917, 2.012, 15.831], [2.754, 1.497, 14.801], [4.262, 2.664, 21.465], [4.26, 9.666, 21.474], [9.513, 6.167, 21.469], [1.489, 0.914, 23.224], [9.186, 4.419, 23.285], [3.753, 9.6, 19.45], [5.217, 6.16, 17.484], [8.041, 6.164, 22.862], [5.376, 0.916, 21.763], [9.184, 0.91, 23.28], [8.04, 2.665, 22.867], [8.23, 3.382, 18.52], [1.536, 2.668, 21.272], [1.513, 2.479, 19.039], [-0.0, 3.112, 15.29], [6.792, 2.664, 21.28], [0.401, 2.532, 17.335], [9.512, 2.668, 21.476], [3.292, 2.607, 18.189], [8.991, 1.679, 17.862], [9.506, 9.664, 21.464], [6.745, 7.913, 23.23], [8.794, 6.394, 16.335], [1.536, 9.661, 21.271], [1.54, 6.163, 21.272], [4.183, 6.334, 19.204], [6.773, 4.637, 18.311], [3.931, 0.918, 23.284], [3.7, 9.327, 16.094], [2.788, 6.163, 22.86], [2.713, 5.406, 18.19], [0.657, 9.623, 18.51], [1.016, 6.21, 18.923], [7.524, 1.479, 13.335], [0.568, 4.351, 19.556], [9.952, 9.674, 12.892], [0.127, 4.418, 21.757], [2.274, 0.339, 18.889], [1.493, 7.916, 23.229], [2.086, 3.324, 15.44], [0.022, 8.0, 19.538], [8.04, 9.663, 22.86], [6.742, 0.918, 23.239], [5.191, 1.48, 17.805], [5.252, 8.01, 19.68], [3.933, 4.41, 23.279], [0.126, 7.917, 21.754], [5.374, 7.915, 21.76], [0.191, 6.463, 17.143], [4.271, 0.959, 16.004], [2.684, 7.795, 19.256], [9.398, 4.735, 15.404], [3.371, 2.449, 13.283], [4.686, 7.724, 15.421], [7.867, 9.806, 11.595], [7.462, 8.951, 18.959], [4.228, 5.1, 15.33], [3.238, 4.476, 13.763], [7.122, 0.804, 17.728], [1.908, 8.998, 16.912], [-0.066, 1.024, 19.477], [3.55, 4.077, 16.909], [0.701, 1.138, 14.226], [0.997, 7.614, 15.0], [4.777, 9.723, 17.731], [8.414, -0.206, 15.04], [0.936, 7.761, 12.207], [5.658, 4.501, 11.144], [7.45, 3.913, 14.048], [4.013, 1.471, 11.788]]}, "run_times": ["melt and quench of 2 cells with the learned potential PET-MAD, 64 runs (160 atoms): 1,977 to 6,755 s each on 4 vCPUs (AMD EPYC, Intel Xeon).", "r²SCAN relaxation, 128 runs (160 atoms): 87 to 1,146 s each on 16 vCPUs (AMD EPYC, Intel Xeon).", "HSE06 single point, 4 runs (160 atoms): 406 to 487 s each on 16 vCPUs (AMD EPYC)."]}